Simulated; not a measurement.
{"formula": "RuRhAl2", "space_group": "Fm-3m", "property": "plasma frequency and Fermi velocity", "method": {"name": "r²SCAN", "program": "The DFT code and BoltzTraP2 26.3.1", "known_error": "In our tests on 28 metals, its plasma frequencies missed the measured ones by 13% in the median and were mostly too high, most of all in the magnets Fe and FeSn, at 1.7 and 2.6 times the measured."}, "notes": ["BoltzTraP2 interpolated the bands from 145 irreducible k-points. The sums over the Fermi surface are at 300 K, without spin–orbit coupling. The plasma frequency is Drude's, unscreened. All electrons are taken to have one mean free path λ, which isn't calculated. Correlations that make electrons heavier are left out."], "values": {"plasma_frequency_eV": 6.54, "rms_fermi_velocity_1e5_m_per_s": 9.46, "resistivity_times_mean_free_path_1e-16_ohm_m2": 10.9}, "structure": {"cell": {"a": 5.951}, "sites": [["Ru", "4a", 0, 0, 0], ["Rh", "4b", 0.5, 0.5, 0.5], ["Al", "8c", 0.25, 0.25, 0.25]], "relaxed_in": "r²SCAN", "starting_structure": "a calculated one from the Open Quantum Materials Database"}, "ground_state": {"method": "r²SCAN", "program": "dft", "energy_above_hull_meV_per_atom": 0, "magnetic_order": "none"}, "notes_on_the_results": {"notes": ["On their own k-mesh, these sums have 0.24 states per eV and atom at the Fermi level."]}, "run_times": {"this_property": ["r²SCAN single point with band energies, 3 runs (4 atoms, 1,024 k-points): from 5 s (bands at 56 k-points) to 14 s (bands at 320 k-points) on 4 vCPUs (AMD EPYC), summing to 26 s.", "BoltzTraP2, band interpolation and Boltzmann transport, 2 runs (4 atoms, 6 bands): 18 s (56 irreducible k-points) and 18 s (145 irreducible k-points) on 4 vCPUs (AMD EPYC).", "Together these used 4.1 vCPU-minutes."]}}